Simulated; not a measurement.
{"formula": "YMg3Au4", "space_group": "P4/mmm", "property": "relaxed structure and formation energy", "method": {"name": "r²SCAN", "program": "our DFT code", "known_error": "On alloys and other crystals with few anions or none in our tests, it missed measured formation enthalpies by 0.05 eV per atom and volumes by 1.5% on average. Its competing phases and elements may have used any of our builds. Put on one zero, their energies agreed within 0.13 meV per atom in nine of ten, but about one magnetic run in fifty ended in another state."}, "notes": ["A learned potential took the relaxation's first steps, and DFT finished it. No distortion of lower symmetry was looked for, except any that an order of spins or orbitals brings, so the crystal may be unstable against one.", "The values with spin–orbit coupling rest on a further run, with no atom moved. All the others leave it out. In our tests on six compounds, our DFT code and VASP differed by 0.01 eV per atom on average in the coupling's effect on the formation energy.", "The hull is built from a list of measured and predicted phases of these elements, in the same method. Most of those were relaxed by a learned potential and then loosely by DFT, which in a few left the potential's cell as it was.", "In our tests the cohesive energies of 22 transition metals missed by 0.4 eV per atom on average, and a compound carries its elements' errors in proportion.", "The states at the Fermi level are averaged over about 0.1 eV.", "A label such as Mg1 counts that element's sites, in the structure's order.", "The formation energy is relative to hcp Y (ferromagnetic in r²SCAN, unlike the real metal; the moments lower that metal by about 40 meV per Y atom), hcp Mg and fcc Au.", "Our list of phases has no other structure of this formula, so none was compared."], "structure": {"cell": {"a": 4.731, "c": 6.835}, "sites": [["Y", "1a", 0, 0, 0], ["Mg", "1b", 0, 0, 0.5], ["Mg", "1c", 0.5, 0.5, 0], ["Mg", "1d", 0.5, 0.5, 0.5], ["Au", "4i", 0, 0.5, 0.2682]], "relaxed_in": "r²SCAN", "before_relaxation": {"source": "a calculated one from the Alexandria database", "space_group": "P4/mmm", "cell": {"a": 4.799, "c": 6.822}, "sites": [["Y", "1a", 0, 0, 0], ["Mg", "1b", 0, 0, 0.5], ["Mg", "1c", 0.5, 0.5, 0], ["Mg", "1d", 0.5, 0.5, 0.5], ["Au", "4i", 0, 0.5, 0.266]]}}, "values": {"formation_energy_eV_per_atom": -0.679, "energy_above_hull_meV_per_atom": 35, "cohesive_energy_eV_per_atom": 3.55, "band_gap_eV": 0.0, "states_at_fermi_level_per_eV_per_atom": 0.39, "unenhanced_sommerfeld_coefficient_mJ_per_K2_per_mol_of_atoms": 0.93, "density_g_per_cm3": 10.31, "volume_Å3_per_atom": 19.12, "magnetic_order": "none", "formation_energy_with_spin_orbit_eV_per_atom": -0.692, "band_gap_with_spin_orbit_eV": 0.0, "states_at_fermi_level_with_spin_orbit_per_eV_per_atom": 0.4, "dimensions_of_bonding": 3, "is_polar": false, "nearest_neighbours_Å": {"Mg–Au": 2.85, "Y–Au": 2.99}, "neighbours": {"Y": "8 Au at 2.99 Å and 6 Mg (4 at 3.35 and 2 at 3.42 Å)", "Mg1": "8 Au at 2.85 Å, 4 Mg at 3.35 Å and 2 Y at 3.42 Å", "Mg2": "8 Au at 2.99 Å, 4 Y at 3.35 Å and 2 Mg at 3.42 Å", "Mg3": "8 Au at 2.85 Å and 6 Mg (4 at 3.35 and 2 at 3.42 Å)", "Au": "6 Mg (4 at 2.85 and 2 at 2.99 Å), 2 Y at 2.99 Å and 5 Au (1 at 3.17 and 4 at 3.35 Å)"}, "lowest_mixture_of_other_formulas": [{"formula": "MgAu", "space_group": "Pm-3m", "share_of_atoms": 0.5, "formation_energy_eV_per_atom": -0.61, "structure_is_from": "the Materials Project"}, {"formula": "YMgAu2", "space_group": "P6_3/mmc", "share_of_atoms": 0.5, "formation_energy_eV_per_atom": -0.819, "structure_is_from": "OQMD"}], "energy_above_that_mixture_meV_per_atom": 35}, "notes_on_the_results": {"notes": ["The relaxed crystal is itself among the listed phases, one from Alexandria.", "No lower state came from starting with parallel spins."]}, "run_times": {"relaxation_and_ground_state": ["The learned potential PET-MAD, first guess at the structure, which DFT may not use (8 atoms): 11 s on 4 vCPUs (AMD EPYC).", "Our DFT code, r²SCAN single point, 5 runs (8 atoms): from 4 s (216 k-points, light settings) to 15 s (576 k-points) on 4 vCPUs (AMD EPYC), summing to 55 s.", "Our DFT code, r²SCAN relaxation (8 atoms, 256 k-points, 5 steps): 17 s on 4 vCPUs (AMD EPYC).", "Our DFT code, r²SCAN relaxation (8 atoms, 576 k-points, 7 steps): 13 s on 16 vCPUs (AMD EPYC).", "Our DFT code, r²SCAN single point with band energies (8 atoms, 294 k-points, bands at 157 k-points): 18 s on 4 vCPUs (AMD EPYC).", "Our DFT code, r²SCAN single point with density of states (8 atoms, 108 k-points, 864-point k-mesh for the density of states): 17 s on 4 vCPUs (AMD EPYC).", "Our DFT code, r²SCAN+SOC single point with density of states (8 atoms, 108 k-points, 864-point k-mesh for the density of states): 17 s on 16 vCPUs (AMD EPYC).", "Together these used 16 vCPU-minutes."]}}